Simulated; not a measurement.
{"formula": "Pd2Si", "space_group": "P4/nmm", "property": "surface energy and work function", "of": {"face": "(1 1 1)", "termination": "Si, with Pd at 0.30 Å beneath it as cut"}, "method": {"name": "r²SCAN on a slab", "program": "dft", "known_error": "In our r²SCAN tests, work functions were 0.2 eV too low on average and up to 0.7 (37 faces of 16 crystals), and five elements' mean surface energies within 21% of measurement; compounds' are untested."}, "notes": ["The surface stress is rough: in our test on one face of a metal, it went from 0.8 to 1.9 N/m with the mesh and the thickness.", "The cut breaks 22.3 Pd–Pd (2.66 to 3.08 Å) and 22.3 Pd–Si (2.45 to 2.76 Å) bonds per nm², for the two new faces together.", "The slab is bare and stoichiometric. A learned potential (PET-OMat) chose its cut and starting positions, from which r²SCAN relaxed it. A reconstruction may have been missed, and no other thickness was tried."], "structure": {"origin_choice": 2, "cell": {"a": 3.756, "c": 6.209}, "sites": [["Pd", "2a", 0.75, 0.25, 0], ["Pd", "2c", 0.25, 0.25, 0.375], ["Si", "2c", 0.25, 0.25, 0.7465]], "relaxed_in": "r²SCAN", "starting_structure": "a calculated one from the Alexandria database", "slab": {"atoms": 30, "thickness_A": 12.2, "surface_cell": {"a": 5.31, "b": 7.26, "gamma": 68.5}}}, "values": {"surface_energy_J_per_m2": 1.26, "work_function_eV": 5.02, "tensile_surface_stress_averaged_over_directions_N_per_m": 1.6, "outer_atoms_move_out_from_slab_middle_A": {"Si": -0.28}}, "measured": ["Measured on Pd2Si (P-62m): work function 5.1 eV.", "Measured on Pd2Si (P-62m): work function 5.1 eV (approximate mid-value of reported values)."], "ground_state": {"method": "r²SCAN", "program": "dft", "energy_above_hull_meV_per_atom": 62, "magnetic_order": "none"}, "notes_on_the_results": {"notes": ["The remaining notes are on the crystal's structure and ground state.", "The crystal lies 62 meV per atom above another structure of this formula, a measured one (COD 9017376) in space group P-62m."]}, "run_times": {"this_property": ["The learned potential PET-OMat, first guess at the structure, which DFT may not use (6 atoms): 7 s on 4 vCPUs (Intel Xeon).", "The learned potential PET-OMat, screening and relaxations of candidate slabs, 3 runs (at most 112 atoms): from 42 s (1 face) to 4.8 min (12 faces) on 16 vCPUs (AMD EPYC), summing to 6.2 min.", "r²SCAN relaxation in a fixed cell, 4 runs (cell with vacuum): from 27 s (24 atoms, 60 k-points, 5 steps) to 62 s (48 atoms, 30 k-points, 5 steps) on 16 vCPUs (AMD EPYC), summing to 2.7 min.", "r²SCAN single point, 6 runs: from 12 s (12 atoms, 11×11×11 k-mesh) to 80 s (48 atoms, 75 k-points, cell with vacuum) on 16 vCPUs (AMD EPYC), summing to 4.2 min.", "r²SCAN single point, 2 runs (6 atoms): 26 s (2,430 k-points) and 96 s (3,267 k-points) on 4 vCPUs (AMD EPYC).", "Together these used 3.6 vCPU-hours.", "These runs were for 4 cuts of its faces together."]}}